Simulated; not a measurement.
{"formula": "C4H14N2O7S2Zn", "space_group": "P-1", "property": "band gap under pressure", "method": {"name": "r²SCAN+rVV10, from cells of slightly less and more volume with the shape and atoms relaxed, at 0 K", "program": "dft", "known_error": "In our tests of r²SCAN on nine mostly stiff crystals without moments, the gap's dE/d ln V was on average 1.0 eV from the measured one and its dE/dP 7 meV per GPa, though a soft crystal's error per GPa can be many times that."}, "notes": ["Its molecules, chains or layers are only weakly bound to one another, so the modulus, and any slope per GPa, is rough.", "The remaining notes are on the crystal's structure and ground state.", "The gap in r²SCAN+rVV10 is typically 20 to 30% too narrow, by our tests."], "values": {"gap_slope_with_pressure_meV_per_GPa": 79.0, "gap_slope_with_log_volume_eV": -1.88, "least_direct_gap_slope_with_log_volume_eV": -2.43, "hydrostatic_bulk_modulus_GPa": 23.8}, "structure": {"cell": {"a": 7.925, "b": 8.365, "c": 8.698, "alpha": 88.34, "beta": 89.46, "gamma": 64}, "sites": [["N", "2i", 0.0699, 0.3283, 0.0755], ["N", "2i", 0.3893, 0.6682, 0.5661], ["H", "2i", 0.0322, 0.0747, 0.3491], ["H", "2i", 0.0303, 0.4693, 0.2793], ["H", "2i", 0.0764, 0.2318, 0.8548], ["H", "2i", 0.0463, 0.2295, 0.1331], ["H", "2i", 0.1214, 0.9266, 0.7688], ["H", "2i", 0.1507, 0.6163, 0.079], ["H", "2i", 0.1748, 0.4726, 0.8338], ["H", "2i", 0.2141, 0.2894, 0.0713], ["H", "2i", 0.2324, 0.5681, 0.444], ["H", "2i", 0.2645, 0.7451, 0.3488], ["H", "2i", 0.2664, 0.7509, 0.6236], ["H", "2i", 0.4052, 0.4483, 0.6981], ["H", "2i", 0.4667, 0.7393, 0.5485], ["H", "2i", 0.4598, 0.4458, 0.231], ["Zn", "2i", 0.4976, 0.0058, 0.7517], ["C", "2i", 0.0026, 0.6448, 0.0853], ["C", "2i", 0.026, 0.5051, 0.8372], ["C", "2i", 0.3327, 0.6222, 0.4175], ["C", "2i", 0.4977, 0.509, 0.6664], ["O", "2i", 0.0657, 0.8535, 0.7256], ["O", "2i", 0.21, 0.0381, 0.4982], ["O", "2i", 0.3154, 0.9434, 0.8607], ["O", "2i", 0.336, 0.2149, 0.3515], ["O", "2i", 0.325, 0.9324, 0.1421], ["O", "2i", 0.3365, 0.2173, 0.6305], ["O", "2i", 0.42, 0.2917, 1.0035], ["S", "2i", 0.2138, 0.2162, 0.4937], ["S", "2i", 0.37, 0.811, 0.0028]], "relaxed_in": "r²SCAN+rVV10", "starting_structure": "a measured one from the Crystallography Open Database"}, "ground_state": {"method": "r²SCAN+rVV10", "program": "dft", "energy_above_hull_meV_per_atom": 161, "band_gap_eV": 5.13, "magnetic_order": "none"}, "notes_on_the_results": {"notes": ["With 2% less and more volume (steps of 0.02 in ln V), and the shape and atoms relaxed, the pressure changes by +0.50 and −0.45 GPa, which is a bulk modulus of 23.8 GPa. Each 1% of volume changes a by 0.41%, b by 0.35% and c by 0.31%, and the angles too.", "The r²SCAN+rVV10 gap changes by +36 meV when squeezed and by −39 meV when stretched, so dE/d ln V is −1.88 eV and dE/dP is 79.0 meV per GPa.", "The least direct gap changes by +47 meV when squeezed and by −50 meV when stretched, so its dE/d ln V is −2.43 eV and its dE/dP is 102.1 meV per GPa."]}, "run_times": {"this_property": ["r²SCAN+rVV10 relaxation in a fixed cell, 11 runs (60 atoms, 90 k-points): from 30 s (1 step) to 2.1 min (8 steps) on 16 vCPUs (AMD EPYC), summing to 16 min.", "r²SCAN+rVV10 single point with band energies, 3 runs (60 atoms, 3×3×3 k-mesh, bands at 49 k-points): 27 to 37 s each on 16 vCPUs (AMD EPYC), summing to 93 s.", "Together these used 4.6 vCPU-hours."]}}